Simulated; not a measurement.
{"property": "capture of carriers at a defect's level", "host": "crystalline InGaZnO₄, with Ga and Zn ordered in rows", "formula": "InGaZnO4", "space_group": "P2/m", "defect": "a vacancy of Ga", "symbol": "v_Ga", "level": "(0/-1)", "series": ["Capture at the levels of v_Ga in crystalline InGaZnO₄, with Ga and Zn ordered in rows", "Capture at the (0/-1) level of v_Ga in crystalline InGaZnO₄, with Ga and Zn ordered in rows, alone and with a neighbouring defect", "Capture at the (0/-1) level of defects on a site of Ga in crystalline InGaZnO₄, with Ga and Zn ordered in rows", "Capture at the (0/-1) level of a vacancy on a cation's site, in several hosts"], "method": "Every value is calculated by DFT, and not measured, in our plane-wave PAW DFT code. Each is under its method's name: the screened hybrid HSE06; DD-r²SCAN, which is r²SCAN with a share of 1/ε∞ = 0.247 of unscreened exact exchange; the middle-range hybrid HISS; or plain r²SCAN, whose gap is too narrow. The cell has 168 sites, on r²SCAN's lattice, with one mean-value k-point and smooth cutoffs centred on 510 eV (HSE06 and HISS) and 540 eV (DD-r²SCAN and r²SCAN). Each charge's start came from a search of many sites, shapes and spins in r²SCAN and HSE06, on an earlier build. HSE06 relaxed those starts. To find two states that a downhill path joins, one charge's structure is then given the other charge and relaxed. Each method relaxed both states at those spins, and followed each along the line through the minima, with closed shells kept unpolarised. Lower electronic states were searched for at both minima's structures, and not at the other points. The points take a looser SCF tolerance than the default, which moved a test's energy by under 0.2 meV. Where the carrier leaves its orbital on the defect, the difference of the two curves is extended as a straight line. Levels have Kumagai and Oba's correction (Phys. Rev. B 89, 195205), and count from that method's own band edges. The ions beyond the cell are added, as a second vibration that a point charge displaces, to the relaxation energies, Huang–Rhys factors, light, barriers and cross-sections. Cross-sections follow Alkauskas, Yan and Van de Walle (Phys. Rev. B 90, 075202), on each method's anharmonic curves. All take HSE06's electron–phonon coupling with the bands within 26 meV of the edge, uncorrected for the cell's charge, and a point charge's Sommerfeld factor at HSE06's harmonic mean mass. That analysis is by our own code. There is no spin–orbit coupling, dispersion term, vibrational entropy or narrowing of the gap by vibrations.", "lab_check": {"result": "This kind missed most of the marks that were set before it was compared with measurements. Only its levels passed. The figures are HSE06's, mostly for Si, Ge and GaN, and no gate oxide or silicon nitride was checked.", "levels": "Passed in HSE06 and DD-r²SCAN, and missed in the other two. 55 of 57 were found, and missed by 0.13 eV on average (10% of the gap), and by up to 0.67. DD-r²SCAN's missed by 0.13, HISS's by 0.18 and r²SCAN's by 0.28. Differences within a host missed by 0.14 eV, which is 90% of their mean size, though those over 0.2 eV had the right sign in 93% of pairs. The only three in oxides (Ga₂O₃ and ZnO) were all about 0.4 eV too shallow (34 to 71% of their depth). HSE06's gaps of GaN and AlN are 8% too narrow, and the other hybrids' 5 to 16% too wide. Oxides' gaps may be further off.", "relaxation_energies": "Missed. 20 were too large by 0.17 eV on average (53% of the measured mean), as an offset and not a factor, and the other hybrids' were larger still. In GaN about 0.07 eV of that comes from how the measured ones are defined. Changes within a host were good to 28%, and those over 0.1 eV had the right sign in 96% of pairs. Ten phonon energies were 37% too low, largely as they leave out the ions beyond the cell.", "light": "Missed. All 16 energies were too low, by 0.45 eV on average (17%; DD-r²SCAN's missed by 12% and HISS's by 11%) and by up to 1.3 in ZnO, though changes over 0.2 eV within a host all had the right sign. Ten widths in GaN were within 11% on average, but their order was unreliable.", "cross_sections": "Missed badly. 30 of 44 got a value. The 16 that release under three times their relaxation energy were off by a median factor of 10, and by up to 10⁵. The other 14 were off by a median factor of about 6,000, and by up to 10¹⁰ or more, nearly all too low, as were all 7 at attractive centres.", "barriers": "Missed. The cross-sections' own had a value for only 11, which missed by 0.02 eV on average, or as much as their size. Of the 16 classical barriers on the curves, 8 were under 0.1 eV, and the rest were 0.12 to 2.3 eV. So a high barrier or a small cross-section here doesn't show that the real capture is slow."}, "known_error": "A random sample, of 69 levels of 25 defects, was repeated in HSE06 in a cell about twice as large, at one k-point. In gaps over 2 eV the levels moved by 0.3% of the gap on average, the relaxation energies by 1.5% of their mean and the barriers by 5% of theirs. In narrower gaps those were 1.3%, 7% and 27%, the last mostly in a few cases. Cross-sections typically moved under twofold, but at worst by over 10⁵ (in Ge). By the later, fuller set of those repeats, about one in nine distances between the minima, and one in seven Huang–Rhys factors, moved by 10% or more. Searching 26 crossings in all coordinates changed their barriers by about 20% of their mean, and lowered 5 by over 0.1 eV. In a small cell, VASP's HSE06 repeated 172 sums of the two relaxation energies to 0.3% of their mean in the wider gaps, and to 0.5% in the narrower. In one more it ended in another electronic state, and was 55% higher. A barrier that rests on an extended curve is rough. Searching 61 defects again, with three times the random moves, found a lower state at 7 of their 183 stable charges (4%).", "definitions": "Q is the mass-weighted distance along the straight line from the higher charge's minimum (x = 0) to the lower's (x = 1). A charge's relaxation energy is its energy at the other's structure above its own minimum. Its phonon energy is from the cell's curvature along Q about that minimum, and its Huang–Rhys factor counts the phonons in its relaxation. A barrier on the curves is the least classical energy at which the two states meet, with the carrier at its band's edge. Tunnelling or a crossing off the line can make a real activation energy far lower, and a repulsive centre's field adds to it. Marcus's is (released − λ)²/4λ, for the mean relaxation energy λ, where the two are within twofold. A capture is inverted if it releases more than the final charge's relaxation energy. Light's energies are vertical ones, between the level and that band's edge. They're given where they lie in the gap and both charges keep the carrier on the defect, and don't show that it glows. A width is at half height, for a Gaussian. It takes one vibration along the line for all those in the cell, and so is narrower than they would give wherever soft and stiff ones both take part. A cross-section is for direct capture by many phonons alone, into one final structure, and is the coefficient over √(3kT/m), with the density-of-states mass. It leaves out capture through excited or hydrogen-like states, other vibrations, Auger capture and light, so a real one can be far larger. The carrier is taken to be in its band, though many oxides trap holes by themselves. A host's atom between the sites, with an empty site beside it, has sometimes just swung aside by about 1 Å, with its bonds whole. A small v is a vacancy.", "notes_with_values_in_HSE06_unless_they_name_another_method": ["Some of these results are doubtful; see the notes after them."], "band_gap_eV": {"HSE06": 3.02, "DD-r²SCAN": 4.08, "HISS": 4.04, "r²SCAN": 1.79}, "level_above_valence_band_eV": {"HSE06": 1.87, "DD-r²SCAN": 2.45, "HISS": 2.43, "r²SCAN": 0.82}, "distance_between_the_minima_u½Å": {"HSE06": 4.27, "DD-r²SCAN": 3.94, "HISS": 3.42, "r²SCAN": 4.83}, "longest_move_of_an_atom_Å": {"HSE06": 0.34, "DD-r²SCAN": 0.33, "HISS": 0.26, "r²SCAN": 0.4}, "part_of_each_relaxation_energy_from_ions_beyond_the_cell_eV": 0.26, "states": [{"charge": 0, "net_spin_μB": 1, "structure_in_HSE06": "One O lies between the sites, with 1 O at 1.31 Å and 1 In at 2.33 Å. A 4-fold site of O is empty, 1.11 Å from the O. A 5-fold site of Ga is empty, 1.44 Å from the O. The two empty sites are 1.94 Å apart.", "relaxation_energy_eV": {"HSE06": 1.37, "DD-r²SCAN": 1.5, "HISS": 1.58, "r²SCAN": 0.7}, "phonon_energy_meV": {"HSE06": 25, "DD-r²SCAN": 27, "HISS": 32, "r²SCAN": 18}, "Huang_Rhys_factor": {"HSE06": 48.0, "DD-r²SCAN": 49.0, "HISS": 45.0, "r²SCAN": 27.0}}, {"charge": -1, "net_spin_μB": 0, "structure_in_HSE06": "A 5-fold site of Ga is empty. Of the host's other atoms, these have drawn together: O–O from 2.91 to 1.47 Å.", "relaxation_energy_eV": {"HSE06": 1.55, "DD-r²SCAN": 1.62, "HISS": 1.68, "r²SCAN": 1.34}, "phonon_energy_meV": {"HSE06": 25, "DD-r²SCAN": 27, "HISS": 33, "r²SCAN": 20}, "Huang_Rhys_factor": {"HSE06": 56.0, "DD-r²SCAN": 54.0, "HISS": 47.0, "r²SCAN": 57.0}}], "electron_capture": {"reaction": "v_Ga(0) + e⁻ → v_Ga(-1)", "centre": "neutral", "energy_released_eV": {"HSE06": 1.15, "DD-r²SCAN": 1.63, "HISS": 1.61, "r²SCAN": 0.97}, "barrier_on_the_curves_eV": {"HSE06": 0.03, "DD-r²SCAN": 0.0, "HISS": 0.0, "r²SCAN": 0.02}, "Marcus's_barrier_eV": {"HSE06": 0.02, "DD-r²SCAN": 0.0, "HISS": 0.0, "r²SCAN": 0.0}, "absorbed_light_that_frees_the_carrier_eV": {"HSE06": 2.52, "DD-r²SCAN": 3.13, "HISS": 3.19, "r²SCAN": 1.67}, "doubts_on_the_cross_section": "In HSE06 and r²SCAN the curves cross close to the minimum at which the coupling was taken, where a coupling that is linear in the move vanishes, so the cross-section may be off tenfold or more, mostly by being too small.", "direct_multiphonon_cross_section_at_300_K_cm²": {"HSE06": 2.6e-17, "r²SCAN": 5.1e-17}, "in_HSE06": {"coupling_eV_per_u½Å": 0.014, "coupling_taken_at": "v_Ga(0)", "Sommerfeld_factor_at_300_K": 1.0, "coefficient_at_300_K_cm³_per_s": 6e-10, "cross_section_cm²": {"150 K": 2.3e-17, "450 K": 2.5e-17}, "its_activation_energy_near_300_K_eV": 0.0}}, "hole_capture": {"reaction": "v_Ga(-1) + h⁺ → v_Ga(0)", "centre": "attractive", "energy_released_eV": {"HSE06": 1.87, "DD-r²SCAN": 2.45, "HISS": 2.43, "r²SCAN": 0.82}, "barrier_rests_on_an_extended_curve_in": "HSE06, DD-r²SCAN, HISS and r²SCAN", "barrier_on_the_curves_eV": {"HSE06": 0.03, "r²SCAN": 0.0}, "Marcus's_barrier_eV": {"HSE06": 0.03, "DD-r²SCAN": 0.13, "HISS": 0.1, "r²SCAN": 0.01}, "emitted_light_eV": {"HSE06": 0.5, "DD-r²SCAN": 0.95, "HISS": 0.85, "r²SCAN": 0.13}, "its_width_at_0_K_eV": {"DD-r²SCAN": 0.47, "HISS": 0.54}, "absorbed_light_that_frees_the_carrier_eV": {"DD-r²SCAN": 4.07}, "doubts_on_the_cross_section": "With the coupling at v_Ga(-1) instead, HSE06 gives 8.4e-18 cm², though that coupling may be another orbital's. A value over 2.1e-14 cm² passes what s-wave scattering allows at 300 K, so it only shows that the capture is very fast.", "direct_multiphonon_cross_section_at_300_K_cm²": {"HSE06": 4.3e-14, "DD-r²SCAN": 3.3e-16, "HISS": 1.6e-15, "r²SCAN": 2e-13}, "its_range_among_the_hybrids_in_decades": 2.1, "in_HSE06": {"coupling_eV_per_u½Å": 0.01, "coupling_taken_at": "v_Ga(0)", "Sommerfeld_factor_at_300_K": 18.0, "coefficient_at_300_K_cm³_per_s": 3.5e-07, "cross_section_cm²": {"150 K": 6e-14, "450 K": 3.4e-14}, "its_activation_energy_near_300_K_eV": -0.01}}, "agreement_between_methods": {"the_level_lies": {"in the gap's upper half": "HSE06, DD-r²SCAN and HISS", "in the gap's lower half": "r²SCAN"}, "the_lower_barrier_on_the_curves_is": {"neither, within 0.05 eV or both too high": "HSE06 and r²SCAN", "the electron's": "DD-r²SCAN and HISS"}, "the_electron's_capture_is": {"not inverted": "HSE06, HISS and r²SCAN", "inverted": "DD-r²SCAN"}, "the_hole's_capture_is": {"inverted": "HSE06, DD-r²SCAN, HISS and r²SCAN"}, "range_of_λ_among_the_hybrids_as_percent_of_its_mean": 11}, "atoms_in_HSE06": {"orbital_that_takes_the_carrier": "By Löwdin's projections at x = 0.5 and one k-point, which can make like atoms differ, it has 44% on O1 (mostly p) and 39% on O2 (mostly p), and 0% on the half of the atoms that is furthest from the defect.", "bonds_and_near_distances_that_change_most_Å_from_0_to_-1": ["O5–O1 3.761 → 4.107", "In1–O1 2.329 → 2.107", "O4–O1 3.021 → 3.198", "O2–O1 1.306 → 1.472", "Zn1–O2 2.172 → 2.035", "O3–O1 3.069 → 3.183", "Zn1–O9 1.998 → 2.106", "Zn2–O10 1.997 → 2.079", "O2–Zn2 2.109 → 2.028"], "shortest_distances_between_a_vacancy's_neighbours_Å": ["O–O 1.31 → 1.47 (2.91 in the perfect crystal)", "O–O 3.08 → 3.13 (2.72 in the perfect crystal)", "O–O 3.08 → 3.14 (2.72 in the perfect crystal)", "O–O 3.02 → 3.20 (2.85 in the perfect crystal)", "O–O 3.07 → 3.18 (2.85 in the perfect crystal)", "O–O 3.10 → 3.20 (2.61 in the perfect crystal)"], "columns": "atom | place at x = 0, in Å from the defect's middle | move to x = 1, in Å | moments at x = 0 and 1, in μB | Bader charges likewise", "nearest_atoms": ["O1 | 0.44 0.32 0.15 | -0.07 -0.14 0.31 | 0.51 0.00 | -0.35 -0.71", "O2 | 1.20 0.65 -0.86 | -0.10 -0.06 0.10 | 0.39 0.00 | -0.45 -0.70", "O3 | -0.19 -2.28 -1.36 | -0.01 -0.07 -0.03 | 0.01 0.00 | -1.30 -1.31", "O4 | -2.08 0.95 -1.40 | -0.04 0.01 0.00 | 0.00 0.00 | -1.30 -1.31", "In1 | 1.58 0.86 2.10 | -0.03 0.00 -0.05 | 0.02 0.00 | 1.97 1.97", "In2 | -1.99 0.87 2.12 | 0.09 -0.01 -0.14 | 0.00 0.00 | 1.94 1.95", "In3 | -0.21 -2.22 2.15 | 0.04 0.09 -0.14 | 0.00 0.00 | 1.94 1.95", "O5 | -0.14 -0.11 -3.54 | -0.03 -0.02 -0.06 | 0.01 0.00 | -1.32 -1.32", "O6 | -0.21 1.66 2.92 | -0.01 0.05 0.04 | 0.01 0.00 | -1.29 -1.30", "O7 | 1.36 -1.07 2.95 | 0.03 -0.02 0.03 | 0.00 0.00 | -1.30 -1.30", "O8 | 1.52 2.73 1.01 | 0.01 0.07 0.05 | 0.02 0.00 | -1.30 -1.31", "Zn1 | 1.40 2.81 -0.97 | -0.05 -0.20 0.07 | 0.02 0.00 | 1.37 1.35", "Zn2 | 3.12 -0.23 -0.92 | -0.16 0.03 0.03 | 0.01 0.00 | 1.36 1.35", "O9 | 3.16 3.72 -1.22 | -0.03 -0.03 -0.01 | 0.00 0.00 | -1.34 -1.34", "O10 | 4.79 0.83 -1.19 | -0.05 -0.01 -0.01 | 0.00 0.00 | -1.34 -1.34"]}, "curves_in_HSE06": {"columns": "x | Q in u½Å | the cell's energy in eV above its own minimum, of v_Ga(0) | of v_Ga(-1). Brackets mark a point that the curve leaves out, as one charge's electrons are changing their state there or before it, and a dash one that wasn't obtained.", "points": ["-1.34 | -5.72 | 2.593 | –", "-0.99 | -4.23 | 1.404 | (4.240)", "-0.66 | -2.81 | 0.608 | (3.202)", "-0.33 | -1.40 | 0.149 | 2.219", "0.00 | 0.00 | 0.000 | 1.290", "0.25 | 1.07 | 0.082 | 0.731", "0.50 | 2.13 | 0.319 | 0.327", "0.75 | 3.20 | 0.687 | 0.082", "1.00 | 4.27 | (1.109) | 0.000", "1.33 | 5.67 | (1.451) | 0.142", "1.67 | 7.14 | – | 0.602", "2.02 | 8.63 | – | 1.402", "2.39 | 10.20 | – | 2.601"]}, "host_crystal": {"primitive_cell_Å": ["6.6346 0.0248 0.0275", "-1.6479 2.8543 0.0000", "1.6985 0.9806 8.6074"], "supercell_matrix": [[-2, -3, 1], [0, 3, -1], [-1, -3, -1]], "nearest_image_Å": 13.2, "means_over_directions_in_r²SCAN": {"optical_permittivity": 4.05, "static_permittivity": 11.9, "mean_longitudinal_optical_phonon_meV": 70}, "masses_of_one_band_and_valley_in_HSE06": {"electron": {"density_of_states": 0.25, "harmonic_mean": 0.25}, "hole": {"density_of_states": 2.1, "harmonic_mean": 1.7}}}, "notes_on_the_results": {"notes_with_values_in_HSE06_unless_they_name_another_method": ["v_Ga(-1) is never the lowest charge (a negative U), by at least 0.21 eV: 0 and -3 are equal at 1.66 eV from the valence band's edge.", "The search for starts, in HSE06 or r²SCAN, met a state a little under its own lowest v_Ga(-1), at this charge or another, in which the host had rearranged further or another defect had formed. That state wasn't taken as a start.", "In r²SCAN the search's lowest v_Ga(-1) had a net spin of 2 μB, but that method's values here are at HSE06's spin.", "In HSE06 and r²SCAN the carrier changes its orbital on the defect between the minima. The curves keep to one orbital, so barriers beyond that change are less sure."]}, "run_times": ["HSE06 relaxation and search for lower electronic states in our DFT code, 2 runs (167 atoms): 23 to 52 s each on one H200.", "HSE06 relaxation and search for lower electronic states in our DFT code (167 atoms): 24 s on one H100.", "HSE06 in our DFT code: both charges' relaxations, the points of both curves, and the searches for lower electronic states (167 atoms): 235 s on one H200.", "HSE06 relaxation of the perfect supercell, and band edges in the primitive cell, in our DFT code (168 atoms): 20 s on one H200.", "HSE06 electron–phonon couplings with the band edges in our DFT code (167 atoms): 160 s on one H200.", "DD-r²SCAN in our DFT code: both charges' relaxations, the points of both curves, and the searches for lower electronic states (167 atoms): 376 s on one H200.", "DD-r²SCAN relaxation of the perfect supercell, and band edges in the primitive cell, in our DFT code (168 atoms): 27 s on one H200.", "HISS in our DFT code: both charges' relaxations, the points of both curves, and the searches for lower electronic states (167 atoms): 396 s on one H200.", "HISS relaxation of the perfect supercell, and band edges in the primitive cell, in our DFT code (168 atoms): 41 s on one H200.", "r²SCAN in our DFT code: both charges' relaxations, the points of both curves, and the searches for lower electronic states (167 atoms): 1,403 s on 32 vCPUs (AMD EPYC).", "r²SCAN relaxation of the perfect supercell, and band edges in the primitive cell, in our DFT code (168 atoms): 18 s on 32 vCPUs (AMD EPYC)."]}